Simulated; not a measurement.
{"material": "amorphous SiO₂/largely crystalline HfO₂ with an oxide layer of 75% C and 25% Al", "family": "dipole layers between amorphous silica and largely crystalline hafnia", "design": {"dopant": "C", "codopant": "Al", "share": 25}, "added_cations_1e14_per_cm2": {"Al": 1.81, "C": 5.44}, "method": "Learned potentials made this structure. NEP89 quenched the two films, and PET-MAD relaxed them, and then, with every mass set to 25 u, melted the middle of the stack at 5000 K, held it at 3200 K for 4.5 ps, cooled it to 1400 K in 9 ps and then to 100 K, and relaxed it. r²SCAN at 500 eV (PAW, Γ point, dipole correction) then relaxed it for up to 12 steps, towards 0.12 eV/Å. Atoms tagged 0 stayed where the potentials put them, and those tagged 2 moved as one body. The undoped stacks' and crystalline oxides' values were calculated beforehand in the DFT code, with the same PAW files. A threshold shift is the vacuum step of a blank, which is the same stack with a layer of HfO₂, less this stack's. In trials with C alone, no chain of bonds joined the silica to the hafnia in 12 of 16 cells. The shift of such a cell is that of two separate faces with the oxide between them, and not of a bonded gate stack. About half of the carbon was free CO₂.", "check_against_measurements": "This method missed its check: for six elements, differences between mean shifts were 0.32 V off, where 0.25 was allowed and predicting no change gives 0.44. That supports a large change's direction, and not its size. The other quantities are unchecked. Measured with Al alone, in other stacks: +40 mV for each 10¹⁴/cm² (Suarez-Segovia et al., IEEE Electron Device Letters), and +0.12 V for 0.56 nm of its oxide (Zheng et al., IEEE Transactions on Electron Devices, 2022). No measured shift was compared for C.", "limits": "There is no silicon channel, gate metal or fixed charge, and the layer was put at the interface by hand. The potentials have no explicit long-range electrostatics. PET-MAD's energies favour large dipoles more than r²SCAN's do, so it probably exaggerates differences between layers. The slab's free faces can set its gap. The melt's height is fixed by an assumed volume for each oxide, which the added thickness mostly repeats.", "note": "This is one small glass. Its step scatters from glass to glass by 0.6 to 1.2 V, depending on the layer, so only the mean of many is a prediction. A state's shares are as the DFT code divides it among the atoms, and another division would give other shares.", "zero_of_the_shifts": "The blank only adds HfO₂ to HfO₂, which should shift nothing, yet its vacuum step lies 0.26 ± 0.05 V from that of the stack with no layer, for an unknown cause. So the zero of these shifts is unsure by about that much, and those from the blank were mostly more negative than the measured ones.", "threshold_shift_of_all_cells_V": {"mean": -0.354, "standard_error": 0.119, "cells": 121, "mean_from_the_stack_with_no_layer": -0.088}, "r2SCAN": {"vacuum_step_hafnia_less_silica_eV": -0.876, "slab_gap_eV": 4.263, "highest_filled_state_shares": {"O": 0.96, "Si": 0.0, "Hf": 0.04, "C": 0.0, "Al": 0.0}, "lowest_empty_state_shares": {"O": 0.39, "Si": 0.0, "Hf": 0.61, "C": 0.0, "Al": 0.0}, "threshold_shift_V": -0.09, "largest_force_left_eV_per_angstrom": 1.314, "dopants": {"Al": {"effective_coordination_number": 3.94, "oxygen_bond_angstrom": 1.765, "share_of_its_oxygens_on_Si": 0.12, "share_of_its_oxygens_on_Hf": 0.88}, "C": {"effective_coordination_number": 2.0, "oxygen_bond_angstrom": 1.165, "share_of_its_oxygens_on_Si": 0.0, "share_of_its_oxygens_on_Hf": 0.08}}, "Si_O_Si_bridges": 46, "oxygens_on_one_Si": 4, "O_O_bonds": 0}, "HSE06_on_that_structure": {"vacuum_step_hafnia_less_silica_eV": -0.974, "slab_gap_eV": 5.345}, "structure_from_the_learned_potentials": {"cell_angstrom": [10.5, 10.5, 30.0], "elements": "O Si Si Si O O O Si O O O O O O O Si O O Si Si O O Si O O Si O O Si O Si O Si O Si O O O Si O O O O O Si Si O O O Si O O O O Si O O Si O O O O O Si O Si O Si Si Si O O O O Hf O O O Hf Hf O Hf O Hf Hf O O Hf O O O O Hf O O O O Hf Hf O O O Hf O O Hf O O O O Hf O Hf Hf O O Hf Hf Hf O O O O O O O O O Hf O O Hf Hf Hf Hf O O O O Hf O O O O C O C O O O O O O O C O O Al C O C O O O O C Al", "tags": "00010101100101010011101101110001011110000001000010010101011110101100010112121211111222221212111212222222112122211212121121221211112122121122211111111111111111111111111", "positions_angstrom": [[7.743, 0.365, 5.64], [9.655, 6.299, 8.259], [7.18, 1.645, 6.515], [8.369, 6.574, 11.136], [1.966, 5.513, 5.842], [2.621, 4.316, 9.551], [10.245, 7.582, 7.474], [2.365, 9.024, 10.328], [2.087, 10.496, 10.946], [6.762, 8.245, 5.446], [7.498, 1.3, 8.093], [1.365, 7.783, 10.785], [8.402, 5.485, 7.608], [5.871, 9.503, 12.365], [0.429, 5.288, 8.18], [10.048, 0.388, 12.766], [3.124, 0.401, 6.866], [3.268, 7.054, 7.604], [1.814, 8.752, 13.819], [2.695, 4.134, 11.122], [6.988, 5.625, 11.286], [9.973, 4.476, 5.889], [5.301, 5.805, 11.239], [4.978, 6.982, 12.337], [5.882, 6.712, 7.433], [0.886, 6.648, 11.899], [7.834, 8.0, 11.61], [7.255, 10.154, 10.2], [1.796, 0.036, 7.736], [5.55, 1.588, 6.316], [4.544, 6.226, 8.191], [3.892, 8.693, 10.731], [3.195, 3.532, 8.283], [8.988, 6.706, 9.654], [10.043, 1.447, 15.692], [9.93, 1.344, 14.056], [2.103, 2.577, 11.165], [1.057, 1.199, 8.631], [6.973, 10.341, 8.642], [4.412, 6.795, 5.306], [4.245, 4.676, 7.809], [9.366, 8.758, 5.454], [4.045, 2.17, 8.392], [4.261, 4.534, 11.589], [7.913, 9.271, 6.035], [8.308, 4.665, 6.211], [7.144, 5.593, 5.407], [2.264, 9.379, 8.782], [0.119, 0.09, 16.402], [2.872, 6.86, 6.027], [5.365, 10.351, 8.284], [4.874, 6.334, 9.771], [7.734, 9.245, 7.683], [3.354, 8.969, 13.25], [6.051, 6.814, 5.821], [10.417, 1.145, 11.347], [7.751, 3.126, 6.185], [7.374, 9.529, 11.695], [6.798, 2.687, 13.204], [4.848, 10.179, 15.834], [1.306, 7.285, 13.326], [1.903, 3.441, 7.271], [9.775, 6.285, 11.956], [0.908, 4.65, 6.748], [1.679, 5.222, 11.781], [4.54, 8.556, 12.208], [0.64, 10.018, 6.765], [0.274, 8.526, 6.274], [4.538, 0.976, 7.434], [1.279, 1.307, 10.438], [1.712, 7.989, 5.636], [8.542, 10.281, 12.518], [2.464, 9.511, 19.387], [2.105, 5.776, 22.872], [2.818, 5.755, 20.82], [10.078, 2.281, 22.666], [1.012, 4.13, 21.036], [2.106, 9.276, 22.875], [1.97, 2.308, 20.531], [10.484, 4.532, 19.227], [1.102, 5.296, 15.096], [7.028, 5.792, 20.354], [9.222, 8.558, 20.112], [3.571, 9.275, 24.273], [6.236, 0.532, 23.171], [7.351, 2.283, 22.874], [4.823, 5.781, 22.689], [6.236, 7.53, 23.171], [3.599, 1.129, 20.39], [4.866, 0.529, 24.645], [6.648, 7.604, 21.066], [7.682, 4.032, 24.69], [1.768, 9.751, 17.155], [4.548, 1.858, 15.106], [1.947, 5.566, 19.094], [7.348, 9.282, 22.876], [3.575, 3.752, 20.581], [3.571, 2.275, 24.273], [8.828, 2.28, 24.254], [10.12, 7.531, 24.62], [7.68, 0.533, 24.688], [10.076, 5.78, 22.666], [3.57, 5.775, 24.271], [4.823, 9.281, 22.69], [8.964, 3.343, 18.951], [5.224, 2.403, 20.45], [2.423, 7.525, 24.689], [5.98, 0.371, 20.959], [2.423, 4.025, 24.689], [4.866, 7.527, 24.646], [0.991, 0.526, 23.154], [2.796, 4.076, 16.964], [0.657, 9.139, 20.345], [0.991, 4.025, 23.151], [3.465, 7.263, 17.529], [2.423, 0.525, 24.694], [2.144, 5.848, 17.096], [8.828, 5.779, 24.253], [9.345, 7.424, 18.346], [0.032, 5.8, 17.577], [10.122, 4.027, 24.622], [5.786, 6.011, 18.914], [10.119, 0.53, 24.621], [4.866, 4.029, 24.647], [0.442, 8.625, 18.299], [4.824, 2.282, 22.69], [0.968, 0.571, 21.028], [3.891, 7.368, 20.407], [4.115, 9.618, 20.564], [5.996, 2.376, 18.666], [2.106, 2.274, 22.875], [7.31, 9.306, 19.843], [0.99, 7.526, 23.151], [8.827, 9.28, 24.253], [7.861, 2.007, 18.112], [7.35, 5.781, 22.874], [1.181, 2.796, 18.786], [6.357, 4.024, 21.06], [7.681, 7.53, 24.688], [6.236, 4.031, 23.172], [10.076, 9.28, 22.666], [7.561, 8.164, 18.207], [1.284, 7.404, 21.081], [8.945, 5.9, 19.683], [4.847, 6.526, 15.328], [5.298, 9.063, 19.094], [8.395, 8.605, 15.598], [8.549, 1.752, 16.277], [2.62, 0.986, 17.197], [0.686, 9.775, 13.201], [0.562, 2.652, 16.042], [6.341, 3.399, 9.664], [3.837, 5.984, 15.119], [6.71, 4.097, 15.043], [4.685, 0.769, 15.475], [5.848, 7.063, 15.519], [1.95, 8.753, 15.425], [4.699, 7.375, 18.763], [6.759, 3.385, 14.127], [8.517, 3.188, 10.432], [7.43, 3.289, 10.048], [7.688, 9.4, 15.182], [9.681, 4.367, 14.207], [8.174, 0.393, 19.081], [9.134, 7.786, 16.001], [0.138, 4.784, 14.68], [1.922, 2.575, 17.134]]}, "structure_after_r2SCAN": {"cell_angstrom": [10.5, 10.5, 30.0], "elements": "O Si Si Si O O O Si O O O O O O O Si O O Si Si O O Si O O Si O O Si O Si O Si O Si O O O Si O O O O O Si Si O O O Si O O O O Si O O Si O O O O O Si O Si O Si Si Si O O O O Hf O O O Hf Hf O Hf O Hf Hf O O Hf O O O O Hf O O O O Hf Hf O O O Hf O O Hf O O O O Hf O Hf Hf O O Hf Hf Hf O O O O O O O O O Hf O O Hf Hf Hf Hf O O O O Hf O O O O C O C O O O O O O O C O O Al C O C O O O O C Al", "tags": "00010101100101010011101101110001011110000001000010010101011110101100010112121211111222221212111212222222112122211212121121221211112122121122211111111111111111111111111", "positions_angstrom": [[7.743, 0.365, 5.64], [9.655, 6.299, 8.259], [7.18, 1.645, 6.515], [8.337, 6.548, 11.128], [1.966, 5.513, 5.842], [2.615, 4.316, 9.545], [10.245, 7.582, 7.474], [2.313, 9.017, 10.324], [2.025, 10.49, 10.939], [6.762, 8.245, 5.446], [7.498, 1.3, 8.093], [1.301, 7.772, 10.734], [8.402, 5.485, 7.608], [5.827, 9.486, 12.352], [0.429, 5.288, 8.18], [9.968, 0.445, 12.678], [3.124, 0.401, 6.866], [3.268, 7.054, 7.604], [1.723, 8.826, 13.759], [2.668, 4.131, 11.117], [6.949, 5.605, 11.281], [9.973, 4.476, 5.889], [5.266, 5.807, 11.242], [4.922, 6.983, 12.332], [5.882, 6.712, 7.433], [0.844, 6.645, 11.872], [7.781, 7.967, 11.592], [7.231, 10.13, 10.193], [1.796, 0.036, 7.736], [5.55, 1.588, 6.316], [4.544, 6.226, 8.191], [3.833, 8.686, 10.738], [3.195, 3.532, 8.283], [8.983, 6.698, 9.655], [9.766, 1.598, 15.516], [9.77, 1.484, 13.879], [2.069, 2.576, 11.142], [1.057, 1.199, 8.631], [6.973, 10.341, 8.642], [4.412, 6.795, 5.306], [4.245, 4.676, 7.809], [9.366, 8.758, 5.454], [4.045, 2.17, 8.392], [4.242, 4.522, 11.58], [7.913, 9.271, 6.035], [8.308, 4.665, 6.211], [7.144, 5.593, 5.407], [2.264, 9.379, 8.782], [-0.154, 0.244, 16.223], [2.872, 6.86, 6.027], [5.365, 10.351, 8.284], [4.859, 6.339, 9.77], [7.734, 9.245, 7.683], [3.299, 8.994, 13.25], [6.051, 6.814, 5.821], [10.337, 1.171, 11.242], [7.751, 3.126, 6.185], [7.325, 9.497, 11.68], [6.752, 2.406, 12.664], [4.563, 9.993, 15.963], [1.23, 7.363, 13.262], [1.903, 3.441, 7.271], [9.738, 6.249, 11.954], [0.908, 4.65, 6.748], [1.669, 5.242, 11.76], [4.484, 8.559, 12.209], [0.64, 10.018, 6.765], [0.274, 8.526, 6.274], [4.538, 0.976, 7.434], [1.246, 1.312, 10.411], [1.712, 7.989, 5.636], [8.506, 10.239, 12.479], [2.142, 9.688, 19.139], [1.737, 5.951, 22.624], [2.485, 5.931, 20.582], [9.71, 2.456, 22.417], [0.665, 4.307, 20.786], [1.738, 9.452, 22.626], [1.652, 2.482, 20.303], [10.173, 4.697, 18.961], [0.612, 5.442, 14.9], [6.766, 5.955, 20.185], [8.882, 8.697, 19.886], [3.203, 9.45, 24.024], [5.868, 0.707, 22.922], [6.983, 2.459, 22.624], [4.455, 5.957, 22.44], [5.868, 7.705, 22.922], [3.272, 1.306, 20.119], [4.498, 0.704, 24.396], [6.328, 7.784, 20.824], [7.313, 4.207, 24.441], [1.506, 9.954, 17.002], [4.467, 1.399, 14.609], [1.634, 5.738, 18.844], [6.98, 9.457, 22.627], [3.246, 3.932, 20.344], [3.203, 2.45, 24.024], [8.46, 2.456, 24.005], [9.752, 7.706, 24.371], [7.312, 0.708, 24.44], [9.708, 5.955, 22.417], [3.202, 5.951, 24.022], [4.455, 9.456, 22.441], [8.656, 3.503, 18.683], [4.894, 2.582, 20.192], [2.055, 7.7, 24.44], [5.636, 0.539, 20.716], [2.055, 4.201, 24.44], [4.498, 7.702, 24.397], [0.623, 0.701, 22.905], [2.486, 4.278, 16.678], [0.313, 9.317, 20.11], [0.623, 4.2, 22.902], [3.258, 7.34, 17.31], [2.055, 0.7, 24.445], [1.849, 6.048, 16.862], [8.46, 5.954, 24.004], [9.028, 7.598, 18.114], [-0.284, 5.982, 17.335], [9.753, 4.202, 24.373], [5.588, 6.182, 18.703], [9.75, 0.705, 24.372], [4.498, 4.204, 24.398], [0.118, 8.797, 18.081], [4.456, 2.457, 22.441], [0.639, 0.748, 20.776], [3.584, 7.517, 20.151], [3.803, 9.794, 20.314], [5.685, 2.531, 18.421], [1.738, 2.449, 22.626], [7.0, 9.489, 19.604], [0.622, 7.702, 22.902], [8.459, 9.455, 24.004], [7.551, 2.161, 17.877], [6.982, 5.956, 22.625], [0.91, 2.972, 18.545], [6.028, 4.187, 20.821], [7.313, 7.705, 24.439], [5.868, 4.206, 22.923], [9.708, 9.455, 22.417], [7.288, 8.42, 17.912], [0.959, 7.592, 20.829], [8.643, 6.058, 19.445], [4.532, 6.515, 15.09], [4.998, 9.215, 18.866], [8.074, 8.778, 15.422], [8.248, 1.862, 16.045], [2.357, 1.189, 16.919], [0.637, 9.886, 13.143], [0.226, 2.837, 15.878], [6.405, 3.293, 9.74], [3.452, 6.145, 14.828], [6.018, 3.991, 14.202], [4.505, 0.451, 15.29], [5.602, 6.882, 15.321], [1.755, 8.827, 15.366], [4.459, 7.506, 18.548], [6.388, 3.19, 13.441], [8.722, 3.524, 10.011], [7.566, 3.403, 9.873], [7.319, 9.562, 15.066], [8.917, 4.743, 14.59], [7.892, 0.599, 18.915], [8.866, 7.957, 15.721], [-0.488, 5.054, 14.782], [1.639, 2.771, 16.892]]}, "run_times": ["melt and quench of 2 cells with the learned potential PET-MAD, 64 runs (167 atoms): 2,160 to 5,905 s each on 4 vCPUs (AMD EPYC, Intel Xeon).", "r²SCAN relaxation, 125 runs (167 atoms): 148 to 845 s each on 16 vCPUs (AMD EPYC, Intel Xeon).", "HSE06 single point, 4 runs (167 atoms): 375 to 515 s each on 16 vCPUs (AMD EPYC)."]}